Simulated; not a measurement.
{"property": "capture of carriers at a defect's level", "host": "θ-Al₂O₃", "formula": "Al2O3", "space_group": "C2/m", "defect": "Mg on a site of Al", "symbol": "Mg_Al", "level": "(0/-1)", "lies_on": "site 2 of Al's 2 kinds (6 O at a mean 1.93 Å in the crystal)", "series": ["Capture at the levels of Mg_Al in θ-Al₂O₃", "Capture at the (0/-1) level of Mg_Al in θ-Al₂O₃, alone and with a neighbouring defect", "Capture at the (0/-1) level of defects on a site of Al in θ-Al₂O₃", "Capture at the (0/-1) level of Mg on a cation's site, in several hosts"], "method": "Every value is calculated by DFT, and not measured, in our plane-wave PAW DFT code. Each is under its method's name: the screened hybrid HSE06; DD-r²SCAN, which is r²SCAN with a share of 1/ε∞ = 0.332 of unscreened exact exchange; the middle-range hybrid HISS; or plain r²SCAN, whose gap is too narrow. The cell has 190 sites, on r²SCAN's lattice, with one mean-value k-point and smooth cutoffs centred on 510 eV (HSE06 and HISS) and 540 eV (DD-r²SCAN and r²SCAN). Each charge's start came from a search of many sites, shapes and spins in r²SCAN and HSE06, on an earlier build. HSE06 relaxed those starts. To find two states that a downhill path joins, one charge's structure is then given the other charge and relaxed. Each method relaxed both states at those spins, and followed each along the line through the minima, with closed shells kept unpolarised. Lower electronic states were searched for at both minima's structures, and not at the other points. The points take a looser SCF tolerance than the default, which moved a test's energy by under 0.2 meV. Where the carrier leaves its orbital on the defect, the difference of the two curves is extended as a straight line. Levels have Kumagai and Oba's correction (Phys. Rev. B 89, 195205), and count from that method's own band edges. The ions beyond the cell are added, as a second vibration that a point charge displaces, to the relaxation energies, Huang–Rhys factors, light, barriers and cross-sections. Cross-sections follow Alkauskas, Yan and Van de Walle (Phys. Rev. B 90, 075202), on each method's anharmonic curves. All take HSE06's electron–phonon coupling with the bands within 26 meV of the edge, uncorrected for the cell's charge, and a point charge's Sommerfeld factor at HSE06's harmonic mean mass. That analysis is by our own code. There is no spin–orbit coupling, dispersion term, vibrational entropy or narrowing of the gap by vibrations.", "lab_check": {"result": "This kind missed most of the marks that were set before it was compared with measurements. Only its levels passed. The figures are HSE06's, mostly for Si, Ge and GaN, and no gate oxide or silicon nitride was checked.", "levels": "Passed in HSE06 and DD-r²SCAN, and missed in the other two. 55 of 57 were found, and missed by 0.13 eV on average (10% of the gap), and by up to 0.67. DD-r²SCAN's missed by 0.13, HISS's by 0.18 and r²SCAN's by 0.28. Differences within a host missed by 0.14 eV, which is 90% of their mean size, though those over 0.2 eV had the right sign in 93% of pairs. The only three in oxides (Ga₂O₃ and ZnO) were all about 0.4 eV too shallow (34 to 71% of their depth). HSE06's gaps of GaN and AlN are 8% too narrow, and the other hybrids' 5 to 16% too wide. Oxides' gaps may be further off.", "relaxation_energies": "Missed. 20 were too large by 0.17 eV on average (53% of the measured mean), as an offset and not a factor, and the other hybrids' were larger still. In GaN about 0.07 eV of that comes from how the measured ones are defined. Changes within a host were good to 28%, and those over 0.1 eV had the right sign in 96% of pairs. Ten phonon energies were 37% too low, largely as they leave out the ions beyond the cell.", "light": "Missed. All 16 energies were too low, by 0.45 eV on average (17%; DD-r²SCAN's missed by 12% and HISS's by 11%) and by up to 1.3 in ZnO, though changes over 0.2 eV within a host all had the right sign. Ten widths in GaN were within 11% on average, but their order was unreliable.", "cross_sections": "Missed badly. 30 of 44 got a value. The 16 that release under three times their relaxation energy were off by a median factor of 10, and by up to 10⁵. The other 14 were off by a median factor of about 6,000, and by up to 10¹⁰ or more, nearly all too low, as were all 7 at attractive centres.", "barriers": "Missed. The cross-sections' own had a value for only 11, which missed by 0.02 eV on average, or as much as their size. Of the 16 classical barriers on the curves, 8 were under 0.1 eV, and the rest were 0.12 to 2.3 eV. So a high barrier or a small cross-section here doesn't show that the real capture is slow."}, "known_error": "A random sample, of 69 levels of 25 defects, was repeated in HSE06 in a cell about twice as large, at one k-point. In gaps over 2 eV the levels moved by 0.3% of the gap on average, the relaxation energies by 1.5% of their mean and the barriers by 5% of theirs. In narrower gaps those were 1.3%, 7% and 27%, the last mostly in a few cases. Cross-sections typically moved under twofold, but at worst by over 10⁵ (in Ge). By the later, fuller set of those repeats, about one in nine distances between the minima, and one in seven Huang–Rhys factors, moved by 10% or more. Searching 26 crossings in all coordinates changed their barriers by about 20% of their mean, and lowered 5 by over 0.1 eV. In a small cell, VASP's HSE06 repeated 172 sums of the two relaxation energies to 0.3% of their mean in the wider gaps, and to 0.5% in the narrower. In one more it ended in another electronic state, and was 55% higher. A barrier that rests on an extended curve is rough. Searching 61 defects again, with three times the random moves, found a lower state at 7 of their 183 stable charges (4%).", "definitions": "Q is the mass-weighted distance along the straight line from the higher charge's minimum (x = 0) to the lower's (x = 1). A charge's relaxation energy is its energy at the other's structure above its own minimum. Its phonon energy is from the cell's curvature along Q about that minimum, and its Huang–Rhys factor counts the phonons in its relaxation. A barrier on the curves is the least classical energy at which the two states meet, with the carrier at its band's edge. Tunnelling or a crossing off the line can make a real activation energy far lower, and a repulsive centre's field adds to it. Marcus's is (released − λ)²/4λ, for the mean relaxation energy λ, where the two are within twofold. A capture is inverted if it releases more than the final charge's relaxation energy. Light's energies are vertical ones, between the level and that band's edge. They're given where they lie in the gap and both charges keep the carrier on the defect, and don't show that it glows. A width is at half height, for a Gaussian. It takes one vibration along the line for all those in the cell, and so is narrower than they would give wherever soft and stiff ones both take part. A cross-section is for direct capture by many phonons alone, into one final structure, and is the coefficient over √(3kT/m), with the density-of-states mass. It leaves out capture through excited or hydrogen-like states, other vibrations, Auger capture and light, so a real one can be far larger. The carrier is taken to be in its band, though many oxides trap holes by themselves. A host's atom between the sites, with an empty site beside it, has sometimes just swung aside by about 1 Å, with its bonds whole. A small v is a vacancy.", "notes_with_values_in_HSE06_unless_they_name_another_method": ["Some of these results are doubtful; see the notes after them."], "band_gap_eV": {"HSE06": 6.58, "DD-r²SCAN": 8.65, "HISS": 7.84, "r²SCAN": 5.57}, "level_above_valence_band_eV": {"HSE06": 0.58, "DD-r²SCAN": 1.76, "HISS": 1.16, "r²SCAN": 0.24}, "distance_between_the_minima_u½Å": {"HSE06": 1.55, "DD-r²SCAN": 1.71, "HISS": 1.72, "r²SCAN": 0.31}, "longest_move_of_an_atom_Å": {"HSE06": 0.17, "DD-r²SCAN": 0.19, "HISS": 0.19, "r²SCAN": 0.02}, "part_of_each_relaxation_energy_from_ions_beyond_the_cell_eV": 0.37, "states": [{"charge": 0, "net_spin_μB": 1, "structure_in_HSE06": "One Mg lies on a 6-fold site of Al, with 6 O at 1.96 to 2.12 Å.", "relaxation_is_a_rough_one_from_an_extended_curve_in": "HSE06, DD-r²SCAN, HISS and r²SCAN", "relaxation_energy_eV": {"HSE06": 0.95, "DD-r²SCAN": 1.46, "HISS": 1.43, "r²SCAN": 0.39}, "phonon_energy_meV": {"HSE06": 49, "DD-r²SCAN": 56, "HISS": 56, "r²SCAN": 48}, "Huang_Rhys_factor": {"HSE06": 15.0, "DD-r²SCAN": 23.0, "HISS": 23.0, "r²SCAN": 4.1}}, {"charge": -1, "net_spin_μB": 0, "structure_in_HSE06": "One Mg lies on a 6-fold site of Al, with 6 O at 1.97 to 2.13 Å.", "relaxation_energy_eV": {"HSE06": 1.36, "DD-r²SCAN": 1.63, "HISS": 1.63, "r²SCAN": 0.41}, "phonon_energy_meV": {"HSE06": 61, "DD-r²SCAN": 63, "HISS": 63, "r²SCAN": 61}, "Huang_Rhys_factor": {"HSE06": 20.0, "DD-r²SCAN": 23.0, "HISS": 24.0, "r²SCAN": 4.2}}], "electron_capture": {"reaction": "Mg_Al(0) + e⁻ → Mg_Al(-1)", "centre": "neutral", "energy_released_eV": {"HSE06": 6.0, "DD-r²SCAN": 6.89, "HISS": 6.68, "r²SCAN": 5.33}, "barrier_rests_on_an_extended_curve_in": "r²SCAN", "barrier_on_the_curves_eV": {"HSE06": "over 2.5", "DD-r²SCAN": "over 2.5", "HISS": "over 2.5", "r²SCAN": "over 2.5"}, "Marcus's_barrier_eV": {"HSE06": "over 2.5", "DD-r²SCAN": "over 2.5", "HISS": "over 2.5", "r²SCAN": "over 2.5"}, "emitted_light_eV": {"HSE06": 4.64, "DD-r²SCAN": 5.26, "HISS": 5.05, "r²SCAN": 4.93}, "its_width_at_0_K_eV": {"HSE06": 0.76, "DD-r²SCAN": 0.79, "HISS": 0.79, "r²SCAN": 0.48}, "doubts_on_the_cross_section": "In HSE06 the capture releases over three times its relaxation energy, where one vibration gives far too little, and other routes usually take over.", "direct_multiphonon_cross_section_at_300_K_cm²": {"HSE06": "under 1e-24", "DD-r²SCAN": "under 1e-24", "HISS": "under 1e-24", "r²SCAN": "under 1e-24"}, "in_HSE06": {"coupling_eV_per_u½Å": 0.0081, "coupling_taken_at": "Mg_Al(0)", "Sommerfeld_factor_at_300_K": 1.0}}, "hole_capture": {"reaction": "Mg_Al(-1) + h⁺ → Mg_Al(0)", "centre": "attractive", "energy_released_eV": {"HSE06": 0.58, "DD-r²SCAN": 1.76, "HISS": 1.16, "r²SCAN": 0.24}, "barrier_rests_on_an_extended_curve_in": "HSE06, DD-r²SCAN, HISS and r²SCAN", "barrier_on_the_curves_eV": {"HSE06": 0.04, "DD-r²SCAN": 0.02, "HISS": 0.01, "r²SCAN": 0.02}, "Marcus's_barrier_eV": {"HSE06": 0.07, "DD-r²SCAN": 0.01, "HISS": 0.02, "r²SCAN": 0.02}, "absorbed_light_that_frees_the_carrier_eV": {"HSE06": 1.94, "DD-r²SCAN": 3.39, "HISS": 2.79, "r²SCAN": 0.64}, "doubts_on_the_cross_section": "A value over 6.5e-15 cm² passes what s-wave scattering allows at 300 K, so it only shows that the capture is very fast.", "direct_multiphonon_cross_section_at_300_K_cm²": {"HSE06": 4.2e-12, "DD-r²SCAN": 9.3e-12, "HISS": 8.7e-12, "r²SCAN": 6.6e-13}, "its_range_among_the_hybrids_in_decades": 0.3, "in_HSE06": {"coupling_eV_per_u½Å": 0.16, "coupling_taken_at": "Mg_Al(0)", "Sommerfeld_factor_at_300_K": 39.0, "coefficient_at_300_K_cm³_per_s": 1.9e-05, "cross_section_cm²": {"150 K": 8.1e-12, "450 K": 2.9e-12}, "its_activation_energy_near_300_K_eV": -0.02}}, "agreement_between_methods": {"the_level_lies": {"in the gap's lower half": "HSE06, DD-r²SCAN, HISS and r²SCAN"}, "the_lower_barrier_on_the_curves_is": {"the hole's": "HSE06, DD-r²SCAN, HISS and r²SCAN"}, "the_electron's_capture_is": {"inverted": "HSE06, DD-r²SCAN, HISS and r²SCAN"}, "the_hole's_capture_is": {"not inverted": "HSE06, HISS and r²SCAN", "inverted": "DD-r²SCAN"}, "range_of_λ_among_the_hybrids_as_percent_of_its_mean": 27}, "atoms_in_HSE06": {"orbital_that_takes_the_carrier": "By Löwdin's projections at x = 0.5 and one k-point, which can make like atoms differ, it has 50% on O6 (mostly p), 6% on O1 (mostly p), 5% on O7 (mostly p) and 5% on O10 (mostly p), and 6% on the half of the atoms that is furthest from the defect.", "bonds_and_near_distances_that_change_most_Å_from_0_to_-1": ["O6–Al1 1.964 → 1.819", "Al1–O9 1.906 → 2.029", "O6–Mg1 2.119 → 2.007", "Al2–O6 1.829 → 1.720", "O4–Mg1 2.042 → 2.127", "O8–Al3 2.034 → 1.964"], "columns": "atom | place at x = 0, in Å from the defect's middle | move to x = 1, in Å | moments at x = 0 and 1, in μB | Bader charges likewise", "nearest_atoms": ["Mg1 | 0.00 0.00 0.00 | -0.02 0.07 0.08 | 0.01 0.00 | 1.75 1.75", "O1 | 1.91 0.08 0.44 | 0.02 -0.02 -0.02 | 0.03 0.00 | -1.69 -1.71", "O2 | -0.39 -1.51 1.24 | -0.01 -0.01 0.01 | 0.00 0.00 | -1.70 -1.70", "O3 | -1.93 0.09 -0.62 | -0.01 -0.02 -0.03 | 0.01 0.00 | -1.71 -1.72", "O4 | 0.11 -1.51 -1.37 | 0.00 0.01 0.02 | 0.00 0.00 | -1.72 -1.72", "O5 | 0.12 1.64 -1.34 | 0.00 -0.01 -0.02 | 0.00 0.00 | -1.72 -1.72", "O6 | -0.31 1.66 1.29 | -0.09 0.00 -0.04 | 0.74 0.00 | -1.05 -1.70", "Al1 | -0.01 3.06 -0.05 | -0.02 -0.09 0.11 | 0.01 0.00 | 2.59 2.59", "Al2 | 0.11 1.53 3.06 | -0.04 0.00 -0.16 | 0.02 0.00 | 2.56 2.56", "O7 | 1.80 2.96 0.40 | 0.03 0.02 -0.02 | 0.05 0.00 | -1.69 -1.72", "O8 | -1.86 2.99 -0.54 | -0.02 0.03 -0.04 | 0.01 0.00 | -1.72 -1.73", "O9 | 0.13 4.46 -1.33 | 0.00 0.00 0.02 | 0.00 0.00 | -1.73 -1.73", "O10 | -2.72 2.96 2.38 | -0.06 0.03 0.02 | 0.03 0.00 | -1.69 -1.71", "Al3 | -1.72 4.45 -1.95 | 0.01 -0.02 0.02 | 0.00 0.00 | 2.59 2.59"]}, "curves_in_HSE06": {"columns": "x | Q in u½Å | the cell's energy in eV above its own minimum, of Mg_Al(0) | of Mg_Al(-1). Brackets mark a point that the curve leaves out, as one charge's electrons are changing their state there or before it, and a dash one that wasn't obtained.", "points": ["-1.82 | -2.81 | 2.602 | 7.072", "-1.34 | -2.07 | 1.400 | 5.001", "-0.89 | -1.37 | 0.606 | 3.344", "-0.48 | -0.75 | 0.175 | 2.121", "0.00 | 0.00 | 0.000 | 0.998", "0.25 | 0.39 | 0.040 | 0.572", "0.50 | 0.77 | 0.134 | 0.259", "0.75 | 1.16 | (0.222) | 0.066", "1.00 | 1.55 | (0.279) | 0.000", "1.37 | 2.11 | (0.456) | 0.149", "1.73 | 2.68 | (0.907) | 0.611", "2.09 | 3.24 | (1.687) | 1.413", "2.47 | 3.82 | (2.861) | 2.614"]}, "host_crystal": {"primitive_cell_Å": ["0.0000 2.9100 0.0000", "-1.3533 0.0000 5.4554", "5.9045 -1.4550 -0.0128"], "supercell_matrix": [[4, -1, 0], [1, -1, -2], [3, 2, 1]], "nearest_image_Å": 12.9, "means_over_directions_in_r²SCAN": {"optical_permittivity": 3.01, "static_permittivity": 8.41, "mean_longitudinal_optical_phonon_meV": 105}, "masses_of_one_band_and_valley_in_HSE06": {"electron": {"density_of_states": 0.38, "harmonic_mean": 0.38}, "hole": {"density_of_states": 6.6, "harmonic_mean": 4.1}}}, "notes_on_the_results": {"notes_with_values_in_HSE06_unless_they_name_another_method": ["In r²SCAN the carrier's orbital reaches across much of the cell, so its values may depend on the cell's size."]}, "run_times": ["HSE06 relaxation and search for lower electronic states in our DFT code, 3 runs (190 atoms): 23 to 29 s each on one H100.", "HSE06 in our DFT code: both charges' relaxations, the points of both curves, and the searches for lower electronic states (190 atoms): 186 s on one H100.", "HSE06 relaxation of the perfect supercell, and band edges in the primitive cell, in our DFT code (190 atoms): 13 s on one H100.", "HSE06 electron–phonon couplings with the band edges in our DFT code (190 atoms): 84 s on one H100.", "DD-r²SCAN in our DFT code: both charges' relaxations, the points of both curves, and the searches for lower electronic states (190 atoms): 284 s on one H100.", "DD-r²SCAN relaxation of the perfect supercell, and band edges in the primitive cell, in our DFT code (190 atoms): 14 s on one H100.", "HISS in our DFT code: both charges' relaxations, the points of both curves, and the searches for lower electronic states (190 atoms): 199 s on one H100.", "HISS relaxation of the perfect supercell, and band edges in the primitive cell, in our DFT code (190 atoms): 23 s on one H100.", "r²SCAN in our DFT code: both charges' relaxations, the points of both curves, and the searches for lower electronic states (190 atoms): 578 s on 32 vCPUs (AMD EPYC 9755).", "r²SCAN relaxation of the perfect supercell, and band edges in the primitive cell, in our DFT code (190 atoms): 19 s on 32 vCPUs (AMD EPYC)."]}